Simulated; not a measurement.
{"formula": "CsSnVBr6", "space_group": "P312", "property": "magnetic ground state among collinear orders", "method": {"name": "r²SCAN+U+rVV10 (U = 1 eV on V)", "program": "dft", "known_error": "On oxides and halides with a U in our tests, it told rightly whether a magnet has a net moment or is an antiferromagnet in 158 of 184, missed measured ordered moments by 0.3 μB on average, and gave an order to 10 of 11 that really have none. Its competing phases and elements may have used any of our builds. Put on one zero, their energies agreed within 0.13 meV per atom in nine of ten, but about one magnetic run in fifty ended in another state."}, "notes": ["The moments are spins alone, and a site's is that within a sphere whose radius is about 0.4 of its atom's shortest bond.", "The values with spin–orbit coupling rest on a further run, with no atom moved and the spins started along c. All the others leave it out.", "In our tests on five chlorides and bromides, the gap in r²SCAN with a U was up to 1.5 eV too narrow."], "caution": "Some of these results are doubtful; see the notes after them.", "values": {"magnetic_order": "antiferromagnetic", "kind_of_order_is_decided_in_this_method": false, "net_moment_μB_per_formula_unit": 0.0, "site_moments_μB": {"Sn": [0.17, -0.17], "V": [2.4, -2.4], "Br": [0.07, -0.07]}, "with_spin_orbit": {"sizes_of_spin_moments_μB": {"Sn": 0.17, "V": 2.4}}, "without_it_on_the_same_k_points": {"sizes_of_spin_moments_μB": {"Sn": 0.17, "V": 2.4}}, "list_of_orders": [{"order": "the ground state's order (spins opposed in none of the V–V pairs at 6.99 Å and all at 8.06 Å)", "energy_meV_per_magnetic_atom": -0.5}, {"order": "spins opposed in none of the V–V pairs at 6.99 Å and half at 8.06 Å", "energy_meV_per_magnetic_atom": -0.2}, {"order": "parallel spins", "energy_meV_per_magnetic_atom": 0}, {"order": "spins opposed in 1/3 of the V–V pairs at 6.99 Å and all at 8.06 Å", "energy_meV_per_magnetic_atom": 49}]}, "structure": {"cell": {"a": 6.992, "c": 8.064}, "sites": [["Cs", "1a", 0, 0, 0], ["Sn", "1d", "1/3", "2/3", 0.5], ["V", "1f", "2/3", "1/3", 0.5], ["Br", "6l", 0.3718, 0.0221, 0.6888]], "relaxed_in": "r²SCAN+U+rVV10 (U = 1 eV on V)", "starting_structure": "a calculated one from the Alexandria database"}, "ground_state": {"method": "r²SCAN+U+rVV10", "program": "dft", "energy_above_hull_meV_per_atom": 90}, "notes_on_the_results": {"notes": ["By their coarse meshes of k-points, the list's energies can be several meV off.", "The magnetic order is undecided, since the lowest states are too close to rank with confidence. One of them has a net moment of 2.0 μB per formula unit, and the values are for another. Spins are parallel out to 6.99 Å, and opposed in all of the V–V pairs at 8.06 Å and in all at 10.67 Å. The spins form alternating (001) layers, 8.1 Å apart. With its spins parallel, the net moment is 2.00 μB per formula unit, which counts the spin outside the spheres too.", "This is the lowest state found from seven collinear starts. The list's distances and energies, per V, are from rougher runs with fewer k-points, on the structure relaxed from parallel spins. With the full k-points, and relaxed only where that promised a gain, this state lies 0.4 meV per V below parallel spins. Relaxing this order promised next to no gain, so its structure is the one to which the parallel start relaxed. The gap depends on the order: in r²SCAN+U+rVV10 and on the same k-points, another state, with a net moment of 2.0 μB per formula unit, has a gap that is 0.06 eV narrower. The list leaves out further states, from +91 up.", "A run that starts from free atoms' orbitals, with high parallel spins, ends instead in another insulating state. That lies 4 meV per atom above the lowest state that a search of the orbitals finds, with both on a starting guess that a learned potential had relaxed and DFT hadn't."]}}